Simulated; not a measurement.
{"formula": "FePd2", "space_group": "I4/mmm", "property": "plasma frequency and Fermi velocity", "method": {"name": "r²SCAN", "program": "The DFT code and BoltzTraP2 26.3.1", "known_error": "In our tests on 28 metals, its plasma frequencies missed the measured ones by 13% in the median and were mostly too high, most of all in the magnets Fe and FeSn, at 1.7 and 2.6 times the measured."}, "notes": ["BoltzTraP2 interpolated the bands from 387 irreducible k-points. The sums over the Fermi surface are at 300 K, without spin–orbit coupling. The plasma frequency is Drude's, unscreened. All electrons are taken to have one mean free path λ, which isn't calculated. Correlations that make electrons heavier are left out.", "These are the figures of the magnetic order that is given, and can change much with that order.", "The remaining notes are on the crystal's structure and ground state.", "r²SCAN can give a metal moments that are too large, or that the real one lacks, and can choose the wrong order."], "structure": {"cell": {"a": 2.745, "c": 11.269}, "sites": [["Fe", "2a", 0, 0, 0], ["Pd", "4e", 0, 0, 0.3418]], "relaxed_in": "r²SCAN", "starting_structure": "a calculated one from the Alexandria database"}, "values": {"plasma_frequency_eV": 6.76, "rms_fermi_velocity_1e5_m_per_s": 6.54, "resistivity_times_mean_free_path_1e-16_ohm_m2": 8.06, "lowest_plasma_frequency_eV": 5.86, "highest_plasma_frequency_eV": 7.16, "resistivity_times_mean_free_path_along_best_axis_1e-16_ohm_m2": 6.62, "resistivity_times_mean_free_path_along_worst_axis_1e-16_ohm_m2": 14.2, "spin_polarisation_of_current_percent": 29}, "ground_state": {"method": "r²SCAN", "program": "dft", "energy_above_hull_meV_per_atom": 0, "magnetic_order": "ferromagnetic"}, "notes_on_the_results": {"notes": ["The plasma frequency is 7.16 eV in the ab plane and 5.86 along c, with a root mean square of 6.76.", "The resistivity times λ is 6.62 × 10⁻¹⁶ Ω m² in the ab plane and 14.2 along c, with a harmonic mean of 8.06.", "The mean plasma frequency is 5.42 eV for the majority spin and 4.04 eV for the minority spin, which add in squares. In these sums the two spins have 0.12 and 0.46 states per eV and atom, with root-mean-square velocities of 11.4 and 4.40 × 10⁵ m/s. With one relaxation time, the current's spin polarisation is 29%, in favour of the majority spin."]}, "run_times": {"this_property": ["r²SCAN single point with band energies, 3 runs (3 atoms, 4,608 k-points, spin-polarised): from 22 s (bands at 161 k-points) to 25 s (bands at 320 k-points) on 4 vCPUs (AMD EPYC), summing to 72 s.", "BoltzTraP2, band interpolation and Boltzmann transport, 2 runs (3 atoms, 11 bands): 18 s (387 irreducible k-points) and 19 s (161 irreducible k-points) on 4 vCPUs (AMD EPYC).", "Together these used 7.3 vCPU-minutes."]}}